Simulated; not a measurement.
{"formula": "Ca2RhTaO6", "space_group": "P2_1/c", "property": "band gap under pressure", "method": {"name": "r²SCAN, from cells of slightly less and more volume with the shape and atoms relaxed, at 0 K", "program": "dft", "known_error": "In our tests of r²SCAN on nine mostly stiff crystals without moments, the gap's dE/d ln V was on average 1.0 eV from the measured one and its dE/dP 7 meV per GPa, though a soft crystal's error per GPa can be many times that."}, "notes": ["The slopes leave out spin–orbit coupling, which can change them.", "The remaining notes are on the crystal's structure and ground state.", "In our tests on compounds of Rh, Ir, Pd, Pt or Au with oxygen or a halogen, the gap in r²SCAN was typically 30 to 50% narrower than HSE06's, which may itself be too wide."], "structure": {"cell": {"a": 5.423, "b": 5.577, "c": 9.406, "beta": 124.59}, "sites": [["Ca", "4e", 0.2341, 0.0529, 0.7475], ["Rh", "2a", 0, 0, 0], ["Ta", "2d", 0.5, 0, 0.5], ["O", "4e", 0.1602, 0.1994, 0.4549], ["O", "4e", 0.2525, 0.7098, 0.45], ["O", "4e", 0.3466, 0.0283, 0.2535]], "relaxed_in": "r²SCAN", "starting_structure": "a calculated one from the Alexandria database"}, "values": {"gap_slope_with_pressure_meV_per_GPa": 13.5, "gap_slope_with_log_volume_eV": -2.54, "least_direct_gap_slope_with_log_volume_eV": -2.41, "hydrostatic_bulk_modulus_GPa": 188}, "ground_state": {"method": "r²SCAN", "program": "dft", "energy_above_hull_meV_per_atom": 2, "band_gap_eV": 1.57, "band_gap_with_spin_orbit_eV": 1.53, "magnetic_order": "none"}, "notes_on_the_results": {"notes": ["With 2% less and more volume (steps of 0.02 in ln V), and the shape and atoms relaxed, the pressure changes by +3.92 and −3.59 GPa, which is a bulk modulus of 188 GPa. Each 1% of volume changes a by 0.36%, b by 0.29% and c by 0.38%, and the angles too.", "The r²SCAN gap changes by +51 meV when squeezed and by −51 meV when stretched, so dE/d ln V is −2.54 eV and dE/dP is 13.5 meV per GPa.", "The least direct gap changes by +48 meV when squeezed and by −48 meV when stretched, so its dE/d ln V is −2.41 eV and its dE/dP is 12.9 meV per GPa."]}, "run_times": {"this_property": ["r²SCAN relaxation in a fixed cell, 7 runs (20 atoms, 168 k-points): from 14 s (1 step) to 28 s (4 steps) on 16 vCPUs (AMD EPYC), summing to 2.4 min.", "r²SCAN single point with band energies, 3 runs (20 atoms, 36 k-points): from 6 s (bands at 48 k-points) to 15 s (bands at 68 k-points) on 16 vCPUs (AMD EPYC), summing to 33 s.", "Together these used 47 vCPU-minutes."]}}